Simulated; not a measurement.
{"formula": "Sc2Ni15Cu2", "space_group": "R-3m", "property": "relaxed structure and formation energy", "method": {"name": "r²SCAN", "program": "dft", "known_error": "On magnetic metals in our tests, it missed measured formation enthalpies by 0.08 eV per atom and volumes by 2% on average. Its competing phases and elements may have used any of our builds. Put on one zero, their energies agreed within 0.13 meV per atom in nine of ten, but about one magnetic run in fifty ended in another state."}, "notes": ["A learned potential took the relaxation's first steps, and DFT finished it. No distortion of lower symmetry was looked for, except any that an order of spins or orbitals brings, so the crystal may be unstable against one.", "The hull is built from a list of measured and predicted phases of these elements, in the same method. Most of those were relaxed by a learned potential and then loosely by DFT, which in a few left the potential's cell as it was.", "In our tests the cohesive energies of 22 transition metals missed by 0.4 eV per atom on average, and a compound carries its elements' errors in proportion.", "The states at the Fermi level are averaged over about 0.1 eV.", "A label such as Ni1 counts that element's sites, in the structure's order.", "The formation energy is relative to hcp Sc (ferromagnetic in r²SCAN, unlike the real metal; the moments lower that metal by about 40 meV per Sc atom), ferromagnetic fcc Ni and fcc Cu.", "Our list of phases has no other structure of this formula, so none was compared.", "r²SCAN can give a metal moments that are too large, or that the real one lacks, and can choose the wrong order."], "values": {"formation_energy_eV_per_atom": -0.135, "energy_above_hull_meV_per_atom": 38, "cohesive_energy_eV_per_atom": 4.64, "band_gap_eV": 0.0, "states_at_fermi_level_per_eV_per_atom": 1.02, "unenhanced_sommerfeld_coefficient_mJ_per_K2_per_mol_of_atoms": 2.4, "density_g_per_cm3": 8.09, "volume_Å3_per_atom": 11.86, "magnetic_order": "ferromagnetic", "kind_of_order_is_decided_in_this_method": true, "net_moment_μB_per_formula_unit": 6.75, "dimensions_of_bonding": 3, "is_polar": false, "nearest_neighbours_Å": {"Ni–Ni": 2.34, "Cu–Cu": 2.37, "Sc–Ni": 2.83}, "neighbours": {"Sc": "18 Ni at 2.83 to 3.14 Å and 1 Cu at 2.88 Å", "Ni1": "8 Ni (4 at 2.34 and 4 at 2.36 Å), 2 Cu at 2.47 Å and 2 Sc at 3.14 Å [icosahedron]", "Ni2": "8 Ni (2 at 2.34, 2 at 2.43 and 4 at 2.46 Å), 2 Cu at 2.73 Å and 2 Sc at 2.83 Å", "Ni3": "8 Ni at 2.34 to 2.46 Å, 1 Cu at 2.54 Å and 3 Sc (1 at 2.89, 1 at 3.06 and 1 at 3.07 Å) [distorted icosahedron]", "Cu": "1 Cu at 2.37 Å, 12 Ni (3 at 2.47, 3 at 2.54 and 6 at 2.73 Å) and 1 Sc at 2.88 Å"}, "shortest_distances_of_other_pairs_Å": {"Sc–Sc": 3.74}, "lowest_mixture_of_other_formulas": [{"formula": "ScNi4", "space_group": "C2/m", "share_of_atoms": 0.526, "formation_energy_eV_per_atom": -0.329, "structure_is_by_analogy": true}, {"formula": "Ni", "share_of_atoms": 0.368}, {"formula": "Cu", "share_of_atoms": 0.105}], "energy_above_that_mixture_meV_per_atom": 38}, "structure": {"cell": {"a": 8.11, "c": 11.869}, "sites": [["Sc", "6c", 0, 0, 0.3426], ["Ni", "9d", 0.5, 0, 0.5], ["Ni", "18f", 0.3033, 0, 0], ["Ni", "18h", 0.1651, 0.8349, 0.4878], ["Cu", "6c", 0, 0, 0.0997]], "relaxed_in": "r²SCAN", "before_relaxation": {"source": "a calculated one from the Alexandria database", "space_group": "R-3m", "cell": {"a": 8.186, "c": 12.026}, "sites": [["Sc", "6c", 0, 0, 0.3425], ["Ni", "9d", 0.5, 0, 0.5], ["Ni", "18f", 0.3043, 0, 0], ["Ni", "18h", 0.1647, 0.8353, 0.4879], ["Cu", "6c", 0, 0, 0.0998]]}}, "notes_on_the_results": {"notes": ["The relaxed crystal is itself among the listed phases, one from Alexandria."]}, "run_times": {"relaxation_and_ground_state": ["The learned potential PET-OMat, first guess at the structure, which DFT may not use (19 atoms): 10 s on 4 vCPUs (Intel Xeon).", "r²SCAN single point, 11 runs: from 16 s (19 atoms, 50 k-points, spin-polarised) to 5.6 min (38 atoms, 98 k-points, spin-polarised, light settings) on 4 vCPUs, summing to 21 min.", "r²SCAN single point, 2 runs (19 atoms, 175 k-points, spin-polarised, light settings): 9 to 16 s each on 16 vCPUs.", "r²SCAN single point (38 atoms, 196 k-points, spin-polarised): 8 s on one H100 GPU.", "r²SCAN relaxation (19 atoms, 175 k-points, spin-polarised, 5 steps): 49 s on 4 vCPUs (AMD EPYC 9R45).", "r²SCAN relaxation (38 atoms, 108 k-points, spin-polarised, 4 steps): 2.5 min on 16 vCPUs (Intel Xeon 6975P-C).", "r²SCAN single point (38 atoms, 98 k-points, spin-polarised, light settings): 22 min on 4 vCPUs (Intel Xeon Platinum 8488C).", "r²SCAN single point (38 atoms, 98 k-points, spin-polarised, light settings): 4.3 min on 16 vCPUs (AMD EPYC).", "r²SCAN single point with band energies (19 atoms, 500 k-points, bands at 110 k-points, spin-polarised): 3.5 min on 4 vCPUs (Intel Xeon 6975P-C).", "Together these used 5.1 vCPU-hours and 8 s of an H100."]}}